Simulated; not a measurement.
{"formula": "Sb2S", "space_group": "P-3m1", "property": "orbital make-up of the electronic states", "method": {"name": "r²SCAN+rVV10, with Löwdin's projections of the states", "program": "our DFT code", "known_error": "In our tests on 61 crystals, our DFT code and VASP agreed within 0.05 eV on a centre and 1 point on a share nine times in ten, but another choice of orbitals often changes a share by 10 to 60% of itself, and typically moves a centre by 0.1 eV, or by 0.3 for an early metal's d and 0.7 for a metal's p."}, "notes": ["Our DFT code projects the states on free atoms' orbitals, made orthogonal by Löwdin's method, and our own script averages over energy, so counts and shares are approximate.", "A shell's centre is the mean energy of the middle 80% of its filled states, over all its element's atoms, and its marks are the means around their 10% and 90% points. Its count includes its share of the bonds, so a formally empty shell has one too.", "Energies are from the Fermi level, and states are counted down to −17 eV. A shell may have gaps between its marks, so its centre is a mean and needn't be a level. Weight in a distant band can pull a mark far out, and the centre too.", "Densities of states are of both spins, and are converged to about 5%, except beside narrow peaks and in dips. Those at the Fermi level are averaged over about 0.1 eV, so beside a steep edge they take in its tail.", "The rest of the states lies in shells that aren't named, such as most elements' outer s, or in no orbital, as between the atoms.", "These states are calculated without spin–orbit coupling, which would split Sb 5p."], "caution": "The crystal's structure or ground state is in some doubt; see the notes after the results.", "structure": {"cell": {"a": 4.096, "c": 16.978}, "sites": [["Sb", "2c", 0, 0, 0.3291], ["Sb", "2d", "1/3", "2/3", 0.0988], ["Sb", "2d", "1/3", "2/3", 0.4234], ["S", "1a", 0, 0, 0], ["S", "2d", "1/3", "2/3", 0.8224]], "relaxed_in": "r²SCAN+rVV10", "starting_structure": "a calculated one from the Alexandria database"}, "values": {"filled_shells": {"Sb 5s": {"electrons_per_atom": 1.8, "centre_eV": -9.17, "lower_mark_eV": -12.4, "upper_mark_eV": -3.0}, "Sb 5p": {"electrons_per_atom": 2.9, "centre_eV": -3.76, "lower_mark_eV": null, "upper_mark_eV": -1.2}, "S 3p": {"electrons_per_atom": 4.6, "centre_eV": -3.88, "lower_mark_eV": -7.1, "upper_mark_eV": -1.6}}, "states_at_the_fermi_level_per_eV_per_atom": 0.04, "mean_states_per_eV_per_atom_in_ranges_from_the_fermi_level": {"−1.5 to 0 eV": 0.33, "−0.3 to 0 eV": 0.094, "0 to 0.3 eV": 0.12, "0 to 1.5 eV": 0.42}, "shares_at_the_fermi_level_percent": {"Sb 5p": 75, "S 3p": 9, "Sb 5s": 8, "the rest": 8}, "states_at_the_fermi_level_per_eV_per_atom_of_its_element": {"Sb 5s": 0.005, "Sb 5p": 0.045, "S 3p": 0.011}}, "ground_state": {"method": "r²SCAN+rVV10", "program": "our DFT code", "energy_above_hull_meV_per_atom": 66, "magnetic_order": "none"}, "notes_on_the_results": {"notes": ["Part of Sb 5p lies far down, among the s bands, which pull its lower mark down to −9.4 eV, so that isn't given as a value.", "Within 1.5 eV of the Fermi level the density of states, per eV and atom and averaged over about 0.1 eV, is highest (0.81) at −1.25 eV. It stays above half of that from −1.68 to −1.02 eV. Within 1.5 eV of the Fermi level it is lowest (0.032) at +0.05 eV.", "The remaining notes are on the crystal's structure and ground state.", "The ground state's bands, in r²SCAN+rVV10, touch or overlap only slightly, and that functional can close a real gap."]}, "run_times": {"this_property": ["Our DFT code, r²SCAN+rVV10 single point with density of states (9 atoms, 192 k-points, 1,444-point k-mesh for the density of states): 16 s on 16 vCPUs (Intel Xeon)."]}}